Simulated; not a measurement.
{"formula": "Li6Eu5Sn9", "space_group": "Cmcm", "property": "Mössbauer parameters", "of": {"nucleus": "119Sn"}, "method": {"name": "r²SCAN", "program": "dft", "known_error": "In our tests its isomer shifts missed 27 measured ones by 0.12 mm/s on average, and its splittings were typically a quarter off, and too large for tin(II)."}, "notes": ["The parameters are for atoms at rest. Velocities are for the γ ray of 23.87 keV. The splitting has the sign of eQVzz, for the excited level's tabulated quadrupole moment Q of −132 mb (Stone, IAEA, INDC(NDS)-0833, 2021). A site's number counts its element's sites in the structure's order.", "The hyperfine field rests on the calculated magnetic order, leaves out its orbital and dipolar parts, and isn't given as a value. At Sb in Pd₂MnSb it was 15% too large (Phys. Rev. C 13, OSTI 7362589).", "The isomer shift is against CaSnO₃ or SnO₂, from the density at the nucleus by a straight line that is fitted to the measured shifts of 27 sites. How well it ranks similar crystals hasn't been tested.", "Spin–orbit coupling is left out, which can move the gradients at and beside Eu and Sn. In our tests it moved some heavy elements' by next to nothing, and Bi's in Bi₂Se₃ by over half.", "The gradients are those of the magnetic state, whose order, uneven filling of the orbitals or slight distortion can give a site a gradient or an asymmetry that the structure's symmetry forbids.", "Where the asymmetry is near 1, the signs and Vzz's axis say little.", "The remaining notes are on the crystal's structure and ground state.", "r²SCAN puts Eu's filled 4f levels too high, which narrows the gap of a compound of divalent Eu or closes it, and its volume can be 5% too small.", "r²SCAN can choose the wrong magnetic order in a metal."], "caution": "The crystal's structure or ground state is in some doubt; see the notes after the results.", "values": {"sites": {"Sn1": {"isomer_shift_mm_per_s": 2.06, "quadrupole_splitting_mm_per_s": -1.7, "Vzz_1e21_V_per_m2": 18.9, "asymmetry": 0.73, "Vzz_axis": "along c", "contact_hyperfine_field_T": null}, "Sn2": {"isomer_shift_mm_per_s": 1.98, "quadrupole_splitting_mm_per_s": 1.31, "Vzz_1e21_V_per_m2": -14.7, "asymmetry": 0.67, "Vzz_axis": "along a", "contact_hyperfine_field_T": null}, "Sn3": {"isomer_shift_mm_per_s": 2.0, "quadrupole_splitting_mm_per_s": 1.44, "Vzz_1e21_V_per_m2": -16.3, "asymmetry": 0.64, "Vzz_axis": "along a", "contact_hyperfine_field_T": null}, "Sn4": {"isomer_shift_mm_per_s": 1.98, "quadrupole_splitting_mm_per_s": -1.84, "Vzz_1e21_V_per_m2": 20.0, "asymmetry": 0.83, "Vzz_axis": "at 65° to its shortest bond (to Li)", "contact_hyperfine_field_T": null}, "Sn5": {"isomer_shift_mm_per_s": 2.03, "quadrupole_splitting_mm_per_s": -1.06, "Vzz_1e21_V_per_m2": 12.6, "asymmetry": 0.3, "Vzz_axis": "at 28° to its shortest bond (to Li)", "contact_hyperfine_field_T": null}}, "mean_isomer_shift_mm_per_s": 2.0}, "structure": {"cell": {"a": 4.796, "b": 28.866, "c": 15.04}, "sites": [["Li", "8f", 0, 0.099, 0.153], ["Li", "8f", 0, 0.1615, 0.5246], ["Li", "8f", 0, 0.2645, 0.0541], ["Eu", "4c", 0, 0.2006, 0.25], ["Eu", "4c", 0, 0.3422, 0.25], ["Eu", "4c", 0, 0.4914, 0.25], ["Eu", "8f", 0, 0.4326, 0.0062], ["Sn", "4c", 0, 0.6108, 0.25], ["Sn", "8f", 0, 0.0077, 0.0948], ["Sn", "8f", 0, 0.0886, 0.6538], ["Sn", "8f", 0, 0.2329, 0.6524], ["Sn", "8f", 0, 0.3296, 0.593]], "relaxed_in": "r²SCAN", "starting_structure": "a measured one from the Crystallography Open Database"}, "ground_state": {"method": "r²SCAN", "program": "dft", "energy_above_hull_meV_per_atom": 0, "magnetic_order": "ferrimagnetic", "kind_of_order_is_decided_in_this_method": false}, "notes_on_the_results": {"notes": ["At Sn1 the calculation gives a contact hyperfine field of +8.0 T, counted as positive along the crystal's net spin moment.", "At Sn2 the calculation gives a contact hyperfine field of −0.9 T, counted as positive along the crystal's net spin moment.", "At Sn3 the calculation gives a contact hyperfine field of −15.8 T, counted as positive along the crystal's net spin moment.", "At Sn4 the calculation gives a contact hyperfine field of −3.7 T, counted as positive along the crystal's net spin moment.", "At Sn5 the calculation gives a contact hyperfine field of −0.4 T, counted as positive along the crystal's net spin moment.", "By Löwdin's projections, Sn1's valence shell holds 1.43 s and 3.09 p electrons, of which the p orbital along the axis of Vzz holds 0.81 electrons, and the two across it 1.14 each on average; Sn3's valence shell holds 1.36 s and 2.94 p electrons, of which the p orbital along the axis of Vzz holds 1.14 electrons, and the two across it 0.90 each on average; Sn4's valence shell holds 1.41 s and 3.16 p electrons, of which the p orbital along the axis of Vzz holds 0.84 electrons, and the two across it 1.16 each on average. These counts move charge from anions to cations, so they compare only between sites with like neighbours, and to about 0.03 electron. In our tests such counts followed large changes of a gradient, but not always those of about 10%. In a few test crystals an s electron was worth about +3.6 mm/s of shift, and a p electron −0.4.", "The remaining notes are on the crystal's structure and ground state.", "The magnetic order is undecided, since the lowest states are too close to rank with confidence.", "Spin–orbit coupling takes the ground state's density of states at the Fermi level from 0.34 to 0.83 per eV per atom. So large a change may come from a sharp peak, and is then unreliable."]}, "run_times": {"this_property": ["r²SCAN single point with electric field gradients, 2 runs (40 atoms, spin-polarised): 4.4 min (81 k-points) and 8.6 min (144 k-points) on 16 vCPUs (AMD EPYC).", "r²SCAN single point (40 atoms, 144 k-points, spin-polarised): 9.5 min on 16 vCPUs (Intel Xeon).", "Together these used 6.0 vCPU-hours."]}}